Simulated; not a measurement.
{"formula": "Ba2MoO4", "space_group": "Immm", "property": "Bader charges", "method": {"name": "r²SCAN+U (U = 2.7 eV on Mo), with Bader's analysis of the density", "program": "our DFT code", "known_error": "In our tests on over 100 crystals, our DFT code's and VASP's mean charges of an element differed by 0.01 e in the median, and by about 0.3 e at most, in perchlorates, where our DFT code's match a calculation with all the electrons."}, "notes": ["Sites are numbered by element in the order of the structure's list, and are given only where an element's atoms differ by 0.05 e or more.", "A Bader charge is not an oxidation state: in a salt it's usually smaller, and in an alloy it also counts how the atoms share the space.", "Our own script averages the atoms' charges, and gives any maximum of the density on a bond between two like atoms of a non-metal or metalloid to those atoms.", "Electrons between the atoms, as in an electride, count as an atom's unless the density has a maximum there.", "The remaining notes are on the crystal's structure and ground state.", "r²SCAN+U can choose the wrong magnetic order, or give one to a crystal that really has none.", "With a U, an order of the d orbitals can distort a crystal far more than it really does."], "caution": "The crystal's structure or ground state is in some doubt; see the notes after the results.", "structure": {"cell": {"a": 3.971, "b": 4.116, "c": 13.548}, "sites": [["Ba", "4i", 0, 0, 0.3523], ["Mo", "2a", 0, 0, 0], ["O", "2b", 0, 0.5, 0.5], ["O", "2d", 0.5, 0, 0.5], ["O", "4i", 0, 0, 0.155]], "relaxed_in": "r²SCAN+U (U = 2.7 eV on Mo)", "starting_structure": "a calculated one, made by putting other elements into a structure from the Materials Project or the Crystallography Open Database and relaxing it with the learned potential PET-OMat"}, "values": {"mean_charges_e": {"Ba": 1.54, "Mo": 2.27, "O": -1.34}, "charges_of_unlike_sites_e": {"O1": -1.25, "O2": -1.32, "O3": -1.39}, "mean_basin_volumes_Å3": {"Ba": 23.1, "Mo": 10.3, "O": 13.6}}, "ground_state": {"method": "r²SCAN+U", "program": "our DFT code", "energy_above_hull_meV_per_atom": 14, "magnetic_order": "antiferromagnetic", "kind_of_order_is_decided_in_this_method": false}, "notes_on_the_results": {"notes": ["The remaining notes are on the crystal's structure and ground state.", "The crystal's relaxation began in space group I4/mmm with 7 atoms in the primitive cell, and didn't keep that symmetry.", "The crystal lies 14 meV per atom above another structure of this formula, one from Alexandria in space group Immm too but with its atoms arranged differently.", "The magnetic order is undecided, since the states that were compared may fill their orbitals differently.", "Against the structure on which the magnetic orders were first compared, the lowest one's relaxation strains the crystal by up to 1.9%.", "The crystal comes out as a metal with its U, which suits insulators: a U favours moments, and an order of charges or orbitals that would open a gap can be missed."]}, "run_times": {"this_property": ["Our DFT code, r²SCAN+U single point with Bader charges (14 atoms, 432 k-points, spin-polarised): 35 s on 16 vCPUs (AMD EPYC)."]}}